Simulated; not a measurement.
{"formula": "NaNiHP2O7", "space_group": "P-1", "property": "orbital make-up of the electronic states", "method": {"name": "r²SCAN+U (U = 2.4 eV on Ni), with Löwdin's projections of the states", "program": "our DFT code", "known_error": "In our tests on eleven compounds of Cr to Ni, VASP's U, which acts on other orbitals than our DFT code's, gave the d states 1 to 9 points more of the valence edge, in one made the lowest empty state another band's, and moved the d states' centre up by up to 0.4 eV and the anion's p down by up to 0.6 in the five where those were compared, while another choice of orbitals often changes a share by 10 to 60% of itself."}, "notes": ["Our DFT code projects the states on free atoms' orbitals, made orthogonal by Löwdin's method, and our own script averages over energy, so counts and shares are approximate.", "A shell's centre is the mean energy of the middle 80% of its filled states, over all its element's atoms, and its marks are the means around their 10% and 90% points. Its count includes its share of the bonds, so a formally empty shell has one too.", "What a shell has below the lowest energy that is counted, as in the 2s bands of N, O and F, is left out, so its count can be short.", "Energies are from the valence-band top, and states are counted down to −12 eV. A shell may have gaps between its marks, so its centre is a mean and needn't be a level. Weight in a distant band can pull a mark far out, and the centre too.", "The U lowers the filled states of the shell that it acts on and raises the empty ones, so these figures depend on its size.", "The shares of the highest filled and the lowest empty state are means over any states that are degenerate with them. Those within 0.3 eV can differ, since a flatter band nearby can outweigh that state.", "The rest of the states lies in shells that aren't named, such as most elements' outer s, or in no orbital, as between the atoms. Most metals' empty p shells aren't projected on, so their neighbours' counts and shares take in part of that weight.", "The remaining notes are on the crystal's structure and ground state.", "In our tests on oxides of divalent Mn or Ni, the gap in r²SCAN with a U was mostly too narrow, by up to 1.8 eV.", "r²SCAN+U can choose the wrong magnetic order, or give one to a crystal that really has none."], "structure": {"cell": {"a": 6.455, "b": 6.508, "c": 6.585, "alpha": 67.04, "beta": 84.05, "gamma": 87.74}, "sites": [["Na", "2i", 0.1609, 0.3144, 0.2393], ["Ni", "2i", 0.3569, 0.7134, 0.3902], ["H", "2i", 0.2165, 0.5734, 0.8002], ["P", "2i", 0.1396, 0.2602, 0.7196], ["P", "2i", 0.3809, 0.8364, 0.8661], ["O", "2i", 0.04, 0.7631, 0.3993], ["O", "2i", 0.0912, 0.3815, 0.8745], ["O", "2i", 0.2067, 0.0132, 0.8749], ["O", "2i", 0.301, 0.7232, 0.7168], ["O", "2i", 0.33, 0.3634, 0.5523], ["O", "2i", 0.3835, 0.6664, 0.0988], ["O", "2i", 0.4185, 0.0454, 0.2478]], "relaxed_in": "r²SCAN+U (U = 2.4 eV on Ni)", "starting_structure": "a calculated one from the Alexandria database"}, "values": {"filled_shells": {"Ni 3d": {"electrons_per_atom": 8.2, "centre_eV": -2.01, "lower_mark_eV": -4.7, "upper_mark_eV": -0.4}, "H 1s": {"electrons_per_atom": 0.4, "centre_eV": -7.87, "lower_mark_eV": -9.9, "upper_mark_eV": -4.4}, "P 3p": {"electrons_per_atom": 1.1, "centre_eV": -5.52, "lower_mark_eV": -9.4, "upper_mark_eV": -2.2}, "O 2p": {"electrons_per_atom": 5.1, "centre_eV": -3.08, "lower_mark_eV": -7.1, "upper_mark_eV": -0.6}}, "shares_within_0.3_eV_of_the_valence_band_top_percent": {"O 2p": 72, "Ni 3d": 26, "the rest": 2}, "shares_within_0.3_eV_of_the_conduction_band_bottom_percent": {"Ni 3d": 87, "O 2p": 8, "P 3p": 1, "the rest": 4}, "shares_of_the_highest_filled_state_percent": {"O 2p": 71, "Ni 3d": 27, "the rest": 2}, "shares_of_the_lowest_empty_state_percent": {"Ni 3d": 87, "O 2p": 7, "P 3p": 1, "the rest": 5}}, "ground_state": {"method": "r²SCAN+U", "program": "our DFT code", "energy_above_hull_meV_per_atom": 0, "magnetic_order": "antiferromagnetic"}, "run_times": {"this_property": ["Our DFT code, r²SCAN+U single point with density of states (48 atoms, 45 k-points, 420-point k-mesh for the density of states, spin-polarised): 6.5 min on 16 vCPUs (Intel Xeon)."]}}